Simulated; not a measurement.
{"material": "Ir(111) on Ga-ended Ti₂GaC(0001) (211 MAX structure)", "family": "metal films on ceramics with which they would react", "design": {"metal": "Ir(111)", "substrate": "Ti2GaC(0001):Ga"}, "interface": "Ir(111) on Ga-ended Ti₂GaC(0001) (211 MAX structure)", "metal_structure": "fcc", "model": "A clean film on a clean face, at 0 K. It is strained to a common cell with at least six of its atoms to a layer, and never to a smaller one or a multiple of that, even where the two lattices match, so it usually meets the face at many different sites. The work of adhesion is the work to part them, or twice the metal's surface energy if that is less. The contact angle follows from it by the Young–Dupré equation.", "method": "r²SCAN+rVV10 with PAW at 450 eV, in the DFT code. The learned potential PET-MAD searched for the face's reconstruction and the film's placing, and DFT relaxed the lowest that it found, with the ceramic's lower half held and the film's outer layers rigid. There is no dipole correction. Each material's crystal and surface energy, and an insulator's band edges, were calculated once beforehand, and aren't among this design's timed runs.", "check_against_measurements": {"summary": "This method failed its check. On 45 pairs that would react, changes in the work of adhesion were 1.3 J/m² from those of liquid drops, mostly read at second hand, where 0.45 was allowed and predicting none gives 0.94. Under half of the large changes had the right sign. The drops' works were divided by 0.78, for temperature. A real drop lies on the products of its reaction, while this film lies on the unreacted crystal. The angle was not scored, and the height and any barrier are unchecked.", "properties": {}}, "warnings": ["This face's ending names its highest atoms, or an ionic crystal's highest cation, which needn't make up its whole outer plane."], "work_of_adhesion_J_per_m2": 4.25, "work_to_part_J_per_m2": 4.25, "work_to_part_before_sides_relax_J_per_m2": 4.47, "work_to_part_by_PET_MAD_J_per_m2": 3.77, "given_back_as_sides_relax_J_per_m2": {"film": 0.12, "ceramic": 0.1}, "contact_angle_degrees": 62, "metal_surface_energy_J_per_m2": 2.91, "ceramic_surface_energy_mean_of_both_faces_J_per_m2": 2.48, "first_layer_above_highest_ceramic_atom_angstrom": 2.1, "first_layer_to_nearest_ceramic_atom": {"Ir–Ti": {"least_angstrom": 4.22, "mean_angstrom": 4.5, "film_atoms": 9, "film_atoms_near_the_least": 7, "near_means_within_angstrom": 0.35}, "Ir–C": {"least_angstrom": 5.34, "mean_angstrom": 5.61, "film_atoms": 9, "film_atoms_near_the_least": 8, "near_means_within_angstrom": 0.35}, "Ir–Ga": {"least_angstrom": 2.39, "mean_angstrom": 2.52, "film_atoms": 9, "film_atoms_near_the_least": 9, "near_means_within_angstrom": 0.35}}, "in_the_top_angstrom_of_a_cell_of_the_bare_face": "1 Ga", "area_angstrom2": 56.8, "film_principal_strains": [-0.0043, -0.0043], "angle_as_laid_between_film_shortest_in_plane_bond_and_face_shortest_repeat_degrees": 19.1, "k_mesh": [4, 4, 1], "crystals": ["Ti₂GaC is indexed in P63/mmc, with a = 3.061 Å, c = 13.313 Å, as DFT relaxed it. It started from the Materials Project's entry mp-12537, which PET-MAD relaxed first."], "structure_relaxed_by_PET_MAD": {"cell_angstrom": [[-7.653, 2.651, 0.0], [1.531, -7.953, 0.0], [0.0, 0.0, 30.95]], "elements": ["Ti", "Ti", "Ti", "Ti", "Ti", "Ti", "Ti", "C", "C", "C", "C", "C", "C", "C", "Ti", "Ti", "Ti", "Ti", "Ti", "Ti", "Ti", "Ga", "Ga", "Ga", "Ga", "Ga", "Ga", "Ga", "Ti", "Ti", "Ti", "Ti", "Ti", "Ti", "Ti", "C", "C", "C", "C", "C", "C", "C", "Ti", "Ti", "Ti", "Ti", "Ti", "Ti", "Ti", "Ga", "Ga", "Ga", "Ga", "Ga", "Ga", "Ga", "Ir", "Ir", "Ir", "Ir", "Ir", "Ir", "Ir", "Ir", "Ir", "Ir", "Ir", "Ir", "Ir", "Ir", "Ir", "Ir", "Ir", "Ir", "Ir", "Ir", "Ir", "Ir", "Ir", "Ir", "Ir", "Ir", "Ir", "Ir", "Ir", "Ir", "Ir", "Ir", "Ir", "Ir", "Ir", "Ir"], "positions_angstrom": [[-1.531, -4.419, 5.5], [-3.062, -1.768, 5.5], [-4.592, 0.883, 5.5], [-6.123, -1.768, 5.5], [-0.001, -1.768, 5.5], [-0.001, -7.07, 5.5], [-4.592, -4.419, 5.5], [-3.062, -5.303, 6.615], [-4.593, -2.652, 6.615], [-6.124, -0.0, 6.615], [-0.001, -5.303, 6.615], [-1.532, -2.652, 6.615], [-3.062, -0.0, 6.615], [-0.001, -0.0, 6.615], [-3.062, -3.535, 7.781], [-4.593, -0.884, 7.781], [-6.124, 1.767, 7.781], [-0.001, -3.535, 7.781], [-1.532, -0.884, 7.781], [-1.532, -6.186, 7.781], [-6.124, -3.535, 7.781], [-1.531, -4.418, 9.956], [-3.061, -1.767, 9.956], [-4.592, 0.884, 9.956], [-6.122, -1.767, 9.956], [0.0, -1.767, 9.956], [0.0, -7.07, 9.956], [-4.592, -4.418, 9.956], [-3.058, -3.534, 12.139], [-4.59, -0.884, 12.14], [-6.131, 1.768, 12.147], [0.002, -3.537, 12.139], [-1.523, -0.875, 12.147], [-1.531, -6.186, 12.139], [-6.116, -3.544, 12.147], [-3.063, -5.301, 13.282], [-4.582, -2.659, 13.291], [-6.13, -0.006, 13.291], [0.001, -5.308, 13.282], [-1.525, -2.652, 13.281], [-3.058, 0.008, 13.291], [-7.651, 2.65, 13.32], [-1.529, -4.42, 14.422], [-3.04, -1.756, 14.415], [-4.61, 0.892, 14.415], [-6.119, -1.789, 14.415], [-0.009, -1.782, 14.436], [-0.006, -7.053, 14.438], [-4.571, -4.419, 14.438], [-2.797, -3.303, 16.663], [-4.586, -0.892, 16.505], [-6.302, 1.527, 16.697], [0.073, -3.888, 16.662], [-1.642, -0.613, 16.7], [-1.866, -6.082, 16.663], [-5.826, -3.578, 16.701], [-5.12, -10.582, 18.837], [-6.125, -5.313, 18.656], [-10.228, -8.845, 18.809], [-5.603, -7.948, 18.814], [-11.194, -3.548, 18.836], [-7.656, -9.73, 18.601], [-10.718, -6.196, 18.886], [-8.668, -4.447, 18.813], [-8.187, -7.108, 18.836], [-6.642, -10.909, 21.038], [-7.638, -5.618, 21.044], [-4.103, -11.8, 21.044], [-7.141, -8.262, 21.039], [-5.102, -6.469, 21.044], [-9.183, -10.018, 21.038], [-4.604, -9.129, 21.06], [-10.191, -4.72, 21.06], [-9.702, -7.388, 21.059], [-9.696, -3.249, 23.236], [-9.186, -5.9, 23.236], [-7.145, -4.133, 23.236], [-8.676, -8.551, 23.236], [-6.635, -6.784, 23.236], [-4.594, -5.016, 23.236], [-6.125, -9.435, 23.236], [-4.084, -7.668, 23.236], [-3.574, -10.318, 23.236], [-5.104, -10.613, 25.45], [-6.124, -5.311, 25.45], [-10.206, -8.846, 25.45], [-5.614, -7.962, 25.45], [-11.226, -3.544, 25.45], [-7.655, -9.729, 25.45], [-10.716, -6.195, 25.45], [-8.676, -4.427, 25.45], [-8.165, -7.078, 25.45]]}, "structure_relaxed_by_DFT": {"cell_angstrom": [[-7.653, 2.651, 0.0], [1.531, -7.953, 0.0], [0.0, 0.0, 30.95]], "elements": ["Ti", "Ti", "Ti", "Ti", "Ti", "Ti", "Ti", "C", "C", "C", "C", "C", "C", "C", "Ti", "Ti", "Ti", "Ti", "Ti", "Ti", "Ti", "Ga", "Ga", "Ga", "Ga", "Ga", "Ga", "Ga", "Ti", "Ti", "Ti", "Ti", "Ti", "Ti", "Ti", "C", "C", "C", "C", "C", "C", "C", "Ti", "Ti", "Ti", "Ti", "Ti", "Ti", "Ti", "Ga", "Ga", "Ga", "Ga", "Ga", "Ga", "Ga", "Ir", "Ir", "Ir", "Ir", "Ir", "Ir", "Ir", "Ir", "Ir", "Ir", "Ir", "Ir", "Ir", "Ir", "Ir", "Ir", "Ir", "Ir", "Ir", "Ir", "Ir", "Ir", "Ir", "Ir", "Ir", "Ir", "Ir", "Ir", "Ir", "Ir", "Ir", "Ir", "Ir", "Ir", "Ir", "Ir"], "positions_angstrom": [[-1.531, -4.419, 5.5], [-3.062, -1.768, 5.5], [-4.592, 0.883, 5.5], [-6.123, -1.768, 5.5], [-0.001, -1.768, 5.5], [-0.001, -7.07, 5.5], [-4.592, -4.419, 5.5], [-3.062, -5.303, 6.615], [-4.593, -2.652, 6.615], [-6.124, -0.0, 6.615], [-0.001, -5.303, 6.615], [-1.532, -2.652, 6.615], [-3.062, -0.0, 6.615], [-0.001, -0.0, 6.615], [-3.062, -3.535, 7.781], [-4.593, -0.884, 7.781], [-6.124, 1.767, 7.781], [-0.001, -3.535, 7.781], [-1.532, -0.884, 7.781], [-1.532, -6.186, 7.781], [-6.124, -3.535, 7.781], [-1.531, -4.418, 9.956], [-3.061, -1.767, 9.956], [-4.592, 0.884, 9.956], [-6.122, -1.767, 9.956], [0.0, -1.767, 9.956], [0.0, -7.07, 9.956], [-4.592, -4.418, 9.956], [-3.059, -3.535, 12.142], [-4.592, -0.886, 12.151], [-6.132, 1.766, 12.149], [0.001, -3.539, 12.142], [-1.524, -0.877, 12.149], [-1.532, -6.187, 12.142], [-6.117, -3.546, 12.15], [-3.061, -5.298, 13.275], [-4.579, -2.659, 13.288], [-6.134, -0.009, 13.287], [-0.004, -5.308, 13.276], [-1.525, -2.656, 13.275], [-3.061, 0.012, 13.287], [-7.653, 2.65, 13.318], [-1.531, -4.42, 14.423], [-3.033, -1.757, 14.413], [-4.616, 0.9, 14.414], [-6.126, -1.798, 14.414], [-0.011, -1.789, 14.436], [-0.012, -7.052, 14.438], [-4.568, -4.419, 14.438], [-2.801, -3.282, 16.655], [-4.586, -0.885, 16.48], [-6.311, 1.539, 16.672], [0.089, -3.894, 16.656], [-1.622, -0.62, 16.671], [-1.885, -6.088, 16.655], [-5.838, -3.592, 16.672], [-5.108, -10.574, 18.815], [-6.126, -5.308, 18.659], [-10.235, -8.84, 18.79], [-5.594, -7.937, 18.791], [-11.193, -3.555, 18.815], [-7.654, -9.727, 18.639], [-10.716, -6.193, 18.872], [-8.665, -4.451, 18.79], [-8.196, -7.098, 18.815], [-6.634, -10.906, 21.002], [-7.644, -5.619, 21.006], [-4.098, -11.794, 21.006], [-7.145, -8.261, 21.002], [-5.096, -6.474, 21.007], [-9.18, -10.024, 21.002], [-4.604, -9.126, 21.026], [-10.188, -4.718, 21.026], [-9.7, -7.392, 21.025], [-9.696, -3.247, 23.202], [-9.186, -5.898, 23.202], [-7.145, -4.131, 23.202], [-8.676, -8.55, 23.202], [-6.635, -6.782, 23.202], [-4.594, -5.015, 23.202], [-6.125, -9.433, 23.202], [-4.084, -7.666, 23.202], [-3.574, -10.317, 23.202], [-5.104, -10.611, 25.416], [-6.125, -5.309, 25.416], [-10.206, -8.844, 25.416], [-5.615, -7.96, 25.416], [-11.227, -3.542, 25.416], [-7.655, -9.728, 25.416], [-10.717, -6.193, 25.416], [-8.676, -4.426, 25.416], [-8.166, -7.077, 25.416]]}, "notes_on_the_results": {"warnings": ["By PET-MAD's energies of known phases, these two would react, by 0.34 eV an atom. This is their contact before any new phase has grown."]}, "run_times": ["search of a film's placings with PET-MAD (92 atoms): 60 s on 16 vCPUs (AMD EPYC).", "r²SCAN+rVV10 relaxation of a slab, 5 runs (36 to 92 atoms): 36 to 338 s each on 16 vCPUs (AMD EPYC, Intel Xeon)."]}